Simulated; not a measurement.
{"formula": "BiSiTe3", "space_group": "R-3", "property": "surface energy and band edges", "of": {"face": "(0 0 0 1)", "termination": "3 Te, with Si at 0.83 Å beneath it as cut"}, "method": {"name": "r²SCAN+rVV10 on a slab, with HSE06 for the band edges that are marked so", "program": "dft", "known_error": "In our tests on ten faces, ionisation energies were on average 0.4 eV off in HSE06 and 0.8 in r²SCAN, and up to 1.1 and 1.7 too low (MgO), and seven faces' affinities 0.3 and 0.4 eV off on average, and up to 0.9 and 1.2; the surface energy is untested."}, "notes": ["Layers, chains or molecules can stay where the learned potential left them, with forces under the limit, so the outer atoms' moves are unsure.", "The cut breaks no bond between nearest neighbours.", "The slab is bare and stoichiometric. A learned potential (PET-OMat) chose its cut and starting positions, from which r²SCAN+rVV10 relaxed it, with its middle held. A reconstruction may have been missed.", "The remaining notes are on the crystal's structure and ground state.", "The ground state's two gaps alone don't show whether spin–orbit coupling has inverted the bands.", "Without spin–orbit coupling, the gap in r²SCAN+rVV10 of a compound of Pb, Bi or Po can be far wider than the real one, as it is in PbTe and Bi₂Te₃.", "With spin–orbit coupling a gap in r²SCAN+rVV10 is usually too narrow, unless the bands are inverted, so it needn't be nearer the real one than the gap without."], "caution": "Some of these results are doubtful; see the notes after them.", "structure": {"cell": {"a": 7.302, "c": 21.84}, "sites": [["Bi", "6c", 0, 0, 0.1671], ["Si", "6c", 0, 0, 0.4471], ["Te", "18f", 0.002, 0.3272, 0.591]], "relaxed_in": "r²SCAN+rVV10", "starting_structure": "a calculated one from the Open Quantum Materials Database", "slab": {"atoms": 30, "thickness_A": 21.8, "surface_cell": {"a": 7.3, "b": 7.3, "gamma": 120.0}}}, "values": {"surface_energy_J_per_m2": 0.14, "cleavage_energy_meV_per_A2": 17.1, "ionisation_energy_eV": 5.03, "electron_affinity_eV": 4.01, "ionisation_energy_hse06_eV": 5.17, "electron_affinity_hse06_eV": 3.93, "gap_at_face_eV": 1.02, "tensile_surface_stress_averaged_over_directions_N_per_m": 0.1, "outer_atoms_move_out_from_slab_middle_A": {"Te": 0.01}}, "ground_state": {"method": "r²SCAN+rVV10", "program": "dft", "energy_above_hull_meV_per_atom": 0, "magnetic_order": "none"}, "notes_on_the_results": {"notes": ["The values leave out spin–orbit coupling, which takes the crystal's gap from 1.02 to 0.29 eV, and can move both band edges. If it inverts the bands, the real face may have states that cross the gap."]}, "run_times": {"this_property": ["The learned potential PET-OMat, first guess at the structure, which DFT may not use (10 atoms): 7 s on 4 vCPUs (AMD EPYC).", "The learned potential PET-OMat, screening and relaxations of candidate slabs, 3 runs (at most 128 atoms): from 65 s (1 face) to 5.0 min (14 faces) on 16 vCPUs (AMD EPYC), summing to 7.4 min.", "r²SCAN+rVV10 relaxation in a fixed cell, 6 runs (cell with vacuum): from 17 s (20 atoms, 9 k-points, 4 steps) to 90 s (60 atoms, 3 k-points, 7 steps) on 16 vCPUs, summing to 4.7 min.", "r²SCAN+rVV10 single point, 6 runs: from 15 s (10 atoms, 36 k-points) to 36 s (30 atoms, 2 k-points, cell with vacuum) on 4 vCPUs (Intel Xeon), summing to 2.3 min.", "r²SCAN+rVV10 single point, 6 runs (cell with vacuum): from 13 s (30 atoms, 6 k-points) to 40 s (60 atoms, 6 k-points) on 16 vCPUs, summing to 1.9 min.", "r²SCAN+rVV10 single point with band energies, 3 runs (cell with vacuum): from 30 s (30 atoms, 9 k-points, bands at 8 k-points) to 3.1 min (60 atoms, 6 k-points, bands at 17 k-points) on 16 vCPUs (Intel Xeon), summing to 5.8 min.", "r²SCAN+rVV10 single point with band energies, 2 runs (10 atoms, bands at 1 k-point): 8 s (25 k-points) and 12 s (4×4×4 k-mesh) on 4 vCPUs (Intel Xeon).", "HSE06 single point with band energies (10 atoms, 4×4×4 k-mesh, bands at 2 k-points): 34 s on 16 vCPUs (AMD EPYC).", "HSE06 single point, 3 runs (cell with vacuum): from 23 s (20 atoms, 4 k-points) to 1.8 min (40 atoms, 2 k-points) on 16 vCPUs (Intel Xeon), summing to 3.3 min.", "Together these used 6.5 vCPU-hours.", "These runs were for 3 cuts of its faces together."]}}